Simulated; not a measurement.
{"formula": "LiI·2H2O", "space_group": "P-1", "property": "refractive index and optical absorption", "method": {"name": "r²SCAN+rVV10 by independent particles, moved to HSE06's gap, without excitons, local fields, phonons or spin–orbit coupling", "program": "dft", "known_error": "In our tests on 54 crystals with direct gaps over 1.2 eV, it missed the refractive index measured below the gap by 3% on average, while Abbe numbers were about a quarter too high, and absorption near the edge was often only half the measured."}, "notes": ["Local fields would lower the index and the absorption most for light polarised perpendicular to its layers. In our tests on four layered semiconductors, that index less the one within the layers was 0.2 to 0.6 too high, so a large birefringence may be half the real one, and a small one many times too small or of the wrong sign. If p, d or f levels of I form a band edge, spin–orbit coupling mixes them, which can shrink the spread between polarisations.", "The remaining notes are on the crystal's structure and ground state.", "The gap in r²SCAN+rVV10 is typically 20 to 30% too narrow, by our tests.", "With spin–orbit coupling a gap in r²SCAN+rVV10 is usually too narrow, so it needn't be nearer the real one than the gap without."], "caution": "Some of these results are doubtful; see the notes after them.", "values": {"refractive_index_at_long_wavelengths": 1.73, "electronic_permittivity": 3.0, "refractive_index_at_589_nm": 1.77, "refractive_index_at_589_nm_by_polarisation": {"at 39° from b": 1.74, "at 22° from a": 1.77, "at 37° from c": 1.79}, "birefringence_at_long_wavelengths": 0.041, "birefringence_at_589_nm": 0.047, "abbe_number": 31, "onset_of_direct_absorption_at_1_per_μm_eV": 5.05, "onset_above_band_gap_eV": 0.06, "onset_of_direct_absorption_at_10_per_μm_eV": 5.72, "direct_absorption_at_589_nm_per_μm": 0, "efficiency_of_an_ideal_solar_cell_0.5_μm_thick_by_direct_absorption_percent": 0.0}, "structure": {"cell": {"a": 5.315, "b": 6.759, "c": 6.868, "alpha": 62.84, "beta": 81.92, "gamma": 67.61}, "sites": [["Li", "2i", 0.2023, 0.1001, 0.0137], ["O", "2i", 0.1114, 0.9799, 0.8099], ["O", "2i", 0.4914, 0.2052, 0.8055], ["H", "2i", 0.0758, 0.1056, 0.6601], ["H", "2i", 0.2717, 0.8529, 0.7978], ["H", "2i", 0.444, 0.2408, 0.6576], ["H", "2i", 0.525, 0.3451, 0.7875], ["I", "2i", 0.2424, 0.3672, 0.2777]], "relaxed_in": "r²SCAN+rVV10", "starting_structure": "a guess, made by putting other elements into another crystal's structure, and relaxing or resizing it with learned potentials"}, "ground_state": {"method": "r²SCAN+rVV10", "program": "dft", "energy_above_hull_meV_per_atom": 0, "magnetic_order": "none"}, "notes_on_the_results": {"notes": ["Every transition is moved up by 0.61 eV, which makes the least direct gap 4.99 eV, as in HSE06. That is also its band gap.", "The transition across r²SCAN+rVV10's least direct gap, at Γ, is allowed: its Kane energy 2|p|²/m is 2.44 eV, as a mean over polarisations.", "Some polarisation reaches 1 per μm at 4.99 eV, and at 5.46 eV all of them do, a spread of 0.47 eV. The first polarisation lies nearly perpendicular to the ab plane and the last at 6° from b, 89° apart.", "Up to 12 eV, the mean ε₂, smoothed by 0.1 eV, has peaks of 5.0 at 7.3 eV and 5.1 at 8.6 eV.", "Spin–orbit coupling, which is left out, narrows the least direct gap by 0.26 eV, and may move the onsets by as much.", "The onsets share the error of HSE06's gap. In our tests on crystals other than halides to which it gave 4 to 6 eV, HSE06 missed 14 measured band gaps by 0.4 eV on average, nearly always too narrow, and 28 edges of absorption by as much, either way."]}, "run_times": {"this_property": ["HSE06 single point with band energies (16 atoms, 36 k-points, bands at 7 k-points): 27 s on 16 vCPUs (Intel Xeon).", "r²SCAN+rVV10 single point with independent-particle optics (16 atoms, 80 k-points, 40-point k-mesh for the optics, 82 bands, k·p interpolation between the k-points): 29 s on 16 vCPUs (Intel Xeon).", "r²SCAN+rVV10 single point with independent-particle optics (16 atoms, 80 k-points, 1 k-point for the optics, 27 empty bands): 7 s on 16 vCPUs (AMD EPYC).", "Together these used 17 vCPU-minutes."]}}